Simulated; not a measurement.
{"formula": "BaCu2Se2", "space_group": "Fddd", "property": "orbital make-up of the electronic states", "method": {"name": "r²SCAN, with Löwdin's projections of the states", "program": "our DFT code", "known_error": "In our tests on 61 crystals, our DFT code and VASP agreed within 0.05 eV on a centre and 1 point on a share nine times in ten, but another choice of orbitals often changes a share by 10 to 60% of itself, and typically moves a centre by 0.1 eV, or by 0.3 for an early metal's d and 0.7 for a metal's p."}, "notes": ["Our DFT code projects the states on free atoms' orbitals, made orthogonal by Löwdin's method, and our own script averages over energy, so counts and shares are approximate.", "A shell's centre is the mean energy of the middle 80% of its filled states, over all its element's atoms, and its marks are the means around their 10% and 90% points. Its count includes its share of the bonds, so a formally empty shell has one too.", "Energies are from the valence-band top, and states are counted down to −12 eV, or −17 for Ba 5p and Se 4p. A shell may have gaps between its marks, so its centre is a mean and needn't be a level. Weight in a distant band can pull a mark far out, and the centre too.", "The shares of the highest filled and the lowest empty state are means over any states that are degenerate with them. Those within 0.3 eV can differ, since a flatter band nearby can outweigh that state.", "The empty d shell of Ba is projected on for the shares, and not for the counts.", "The d shell of Ba is wide enough to take in part of the neighbours' states, so its weight in the filled states can be too high.", "These states are calculated without spin–orbit coupling, which would split Ba 5p and Se 4p.", "The remaining notes are on the crystal's structure and ground state.", "r²SCAN puts Cu's and Ag's filled d levels too high, so such a compound's gap is typically 0.6 to 1.1 eV too narrow, and can close."], "caution": "Some of these results are doubtful; see the notes after them.", "structure": {"origin_choice": 2, "cell": {"a": 7.817, "b": 10.705, "c": 10.86}, "sites": [["Ba", "8a", 0.125, 0.125, 0.125], ["Cu", "16f", 0.125, 0.5078, 0.125], ["Se", "16g", 0.125, 0.125, 0.4251]], "relaxed_in": "r²SCAN", "starting_structure": "a calculated one from the Alexandria database"}, "values": {"filled_shells": {"Ba 5p": {"electrons_per_atom": 6.0, "centre_eV": -13.99, "lower_mark_eV": -14.7, "upper_mark_eV": -13.2}, "Cu 3d": {"electrons_per_atom": 9.8, "centre_eV": -2.25, "lower_mark_eV": -3.9, "upper_mark_eV": -1.1}, "Se 4p": {"electrons_per_atom": 5.2, "centre_eV": -3.69, "lower_mark_eV": -5.7, "upper_mark_eV": -0.9}}, "shares_within_0.3_eV_of_the_valence_band_top_percent": {"Se 4p": 52, "Cu 3d": 42, "Ba 5d": 2, "the rest": 4}, "shares_within_0.3_eV_of_the_conduction_band_bottom_percent": {"Ba 5d": 16, "Se 4p": 10, "Cu 3d": 4, "the rest": 71}, "shares_of_the_highest_filled_state_percent": {"Se 4p": 61, "Cu 3d": 35, "the rest": 4}, "shares_of_the_lowest_empty_state_percent": {"Se 4p": 5, "Cu 3d": 4, "Ba 5d": 3, "the rest": 88}}, "ground_state": {"method": "r²SCAN", "program": "our DFT code", "energy_above_hull_meV_per_atom": 62, "magnetic_order": "none"}, "notes_on_the_results": {"notes": ["The highest energy at which Ba 5p holds most of the states is −13.75 eV, with no empty range between that and the next filled states.", "The rest of the states lies in shells that aren't named, such as most elements' outer s, or in no orbital, as between the atoms. At the conduction-band bottom it is so large that the named shells are a poor description. Most metals' empty p shells aren't projected on, so their neighbours' counts and shares take in part of that weight.", "The remaining notes are on the crystal's structure and ground state.", "Another structure of this formula, a measured one (COD 1521194) in space group Pnma, lies 61 meV per atom below the crystal."]}, "run_times": {"this_property": ["Our DFT code, r²SCAN single point with density of states, 2 runs (10 atoms, 5×5×5 k-mesh, 10×10×10 k-mesh for the density of states): 36 to 41 s each on 16 vCPUs (Intel Xeon).", "Of these, the runs added for the analysis of the shells (methods run: r²SCAN) used 11 vCPU-minutes.", "Of these, the runs added for the analysis of the band edges (methods run: r²SCAN) used 9.6 vCPU-minutes.", "A calculation may also rest on runs that weren't added for it."]}}